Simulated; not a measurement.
{"formula": "Rb2CdPb", "space_group": "Cmcm", "property": "refractive index and optical absorption", "method": {"name": "r²SCAN with spin–orbit coupling, by independent particles, with the shift that would give HSE06's gap without the coupling, and without excitons, local fields or phonons", "program": "dft", "known_error": "In our tests it missed 15 measured gaps of compounds of Tl, Pb or Bi by 0.4 eV on average, mostly too low, and eight refractive indices were 4% too high."}, "notes": ["Each transition is smeared by 0.1 eV, which limits how well an onset is placed.", "The remaining notes are on the crystal's structure and ground state.", "Without spin–orbit coupling, the gap in r²SCAN of a compound of Pb, Bi or Po can be far wider than the real one, as it is in PbTe and Bi₂Te₃."], "structure": {"cell": {"a": 11.534, "b": 8.799, "c": 6.793}, "sites": [["Rb", "8g", 0.171, 0.3527, 0.25], ["Cd", "4a", 0, 0, 0], ["Pb", "4c", 0, 0.7397, 0.25]], "relaxed_in": "r²SCAN", "starting_structure": "a calculated one, made by putting other elements into a structure from the Materials Project or the Crystallography Open Database and relaxing it with the learned potential PET-OMat"}, "values": {"refractive_index_at_long_wavelengths": 3.52, "electronic_permittivity": 12.4, "refractive_index_at_589_nm": 3.09, "refractive_index_at_589_nm_by_polarisation": {"along a": 2.18, "along b": 3.65, "along c": 3.31}, "birefringence_at_long_wavelengths": 0.752, "birefringence_at_589_nm": 1.47, "abbe_number": null, "onset_of_direct_absorption_at_1_per_μm_eV": 0.72, "onset_above_band_gap_eV": 0.29, "onset_of_direct_absorption_at_10_per_μm_eV": 1.28, "direct_absorption_at_589_nm_per_μm": 68, "efficiency_of_an_ideal_solar_cell_0.5_μm_thick_by_direct_absorption_percent": 9.4}, "ground_state": {"method": "r²SCAN", "program": "dft", "energy_above_hull_meV_per_atom": 0, "magnetic_order": "none"}, "notes_on_the_results": {"notes": ["Every transition is moved up by 0.13 eV, which without the coupling would make the least direct gap 0.60 eV, as in HSE06. The coupling widens r²SCAN's least direct gap by 0.07 eV, to 0.55 eV, which the shift makes 0.68 eV. It widens r²SCAN's band gap by 0.04 eV, and the same change turns the 0.38 eV in HSE06 into 0.42 eV.", "Some polarisation reaches 1 per μm at 0.68 eV, and at 0.89 eV all of them do, a spread of 0.21 eV. By axis, it is first reached at 0.68 eV along a, 0.89 eV along b and 0.76 eV along c.", "Up to 8 eV, the mean ε₂, smoothed by 0.1 eV, has peaks of 21 at 2.0 eV and 4.4 at 4.8 eV.", "Light of 589 nm lies above the direct gap, so the index there is the real part of a complex one, which we haven't tested and which can change fast with the wavelength. The mean index doesn't rise from 656 nm to 486, where it is 4.07 and 2.01, so it has no Abbe number.", "Sunlight (AM1.5G) offers 66.8 mA/cm² above the band gap of 0.42 eV, of which a film 500 nm thick on a mirror, with no reflection at its front, absorbs 59.0 by direct transitions. With only the radiative loss of a perfect absorber with that gap, a film's efficiency would be 9.4%.", "Without the coupling, by the same functional and shift, absorption would reach 1 per μm at 0.68 eV, which is 0.30 eV above its band gap of 0.38 eV; the spread between polarisations would be 0.38 eV; at 589 nm the absorption would be 76 per μm and the index 3.43; a film's efficiency would be 7.6%.", "The onsets share the error of HSE06's gap. In our tests on 27 semiconductors to which it gave under 1 eV, HSE06 missed the measured gap by 0.2 eV on average."]}, "run_times": {"this_property": ["r²SCAN single point, 2 runs (8 atoms): 8 s (32 k-points) and 16 s (144 k-points) on 4 vCPUs (Intel Xeon).", "HSE06 single point with band energies (8 atoms, 54 k-points, bands at 7 k-points): 32 s on 16 vCPUs (Intel Xeon).", "r²SCAN+SOC single point with band energies (8 atoms, 48 k-points, with a search for the band edges over many further k-points): 6 s on 16 vCPUs (AMD EPYC).", "r²SCAN+SOC ground state and band symmetries (8 atoms, 4×4×4 k-mesh): 25 s on 16 vCPUs (AMD EPYC).", "r²SCAN+SOC single point with independent-particle optics (8 atoms, 105 k-points, 2,835-point k-mesh for the optics, 220 bands): 4.3 min on 16 vCPUs (AMD EPYC).", "r²SCAN single point with independent-particle optics (8 atoms, 105 k-points, 2,835-point k-mesh for the optics, 110 bands): 1.8 min on 16 vCPUs (Intel Xeon).", "r²SCAN single point with independent-particle optics (8 atoms, 90 k-points, 110 bands, k·p interpolation between the k-points): 62 s on 4 vCPUs (Intel Xeon).", "Together these used 2.0 vCPU-hours."]}}